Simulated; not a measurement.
{"formula": "LiCr2TiO6", "space_group": "P1", "property": "magnetic ground state among collinear orders", "method": {"name": "r²SCAN+U (U = 1 eV on Cr and 1.4 eV on Ti)", "program": "dft", "known_error": "On oxides and halides with a U in our tests, it told rightly whether a magnet has a net moment or is an antiferromagnet in 158 of 184, missed measured ordered moments by 0.3 μB on average, and gave an order to 10 of 11 that really have none. Its competing phases and elements may have used any of our builds. Put on one zero, their energies agreed within 0.13 meV per atom in nine of ten, but about one magnetic run in fifty ended in another state."}, "notes": ["The moments are spins alone, and a site's is that within a sphere whose radius is about 0.4 of its atom's shortest bond.", "A label such as Cr1 counts that element's sites, in the structure's order.", "In our tests on oxides, the gap in r²SCAN with a U missed measured ones by 0.5 eV on average, and was about as often too wide as too narrow."], "caution": "Some of these results are doubtful; see the notes after them.", "values": {"magnetic_order": "ferromagnetic", "kind_of_order_is_decided_in_this_method": false, "net_moment_μB_per_formula_unit": 5.0, "magnetisation_T": 0.6, "site_moments_μB": {"Cr1": 1.75, "Cr2": 2.37, "Ti": 0.05, "O4": -0.04, "O5": -0.06}, "list_of_orders": [{"order": "parallel spins", "energy_meV_per_magnetic_atom": 0}, {"order": "spins opposed in none of the Cr1–Cr2 pairs at 3.58 Å, half at 3.63 Å, half at 3.66 Å and none of the Cr1–Cr1 pairs at 5.00 Å", "energy_meV_per_magnetic_atom": 1.4}, {"order": "spins opposed in none of the Cr1–Cr2 pairs at 3.58 Å, half at 3.63 Å, half at 3.66 Å and all of the Cr1–Cr1 pairs at 5.00 Å", "energy_meV_per_magnetic_atom": 1.8}, {"order": "spins opposed in all of the Cr1–Cr2 pairs at 3.58 Å, all at 3.63 Å, all at 3.66 Å and none of the Cr1–Cr1 pairs at 5.00 Å", "energy_meV_per_magnetic_atom": 14.8}]}, "structure": {"cell": {"a": 4.934, "b": 4.95, "c": 5.304, "alpha": 91.1, "beta": 116.58, "gamma": 119.17}, "sites": [["Li", "1a", 0, 0, 0], ["Cr", "1a", 0.5739, 0.7922, 0.3636], ["Cr", "1a", 0.582, 0.2943, 0.8733], ["Ti", "1a", 0.9925, 0.4886, 0.4841], ["O", "1a", 0.079, 0.1912, 0.6472], ["O", "1a", 0.0804, 0.4143, 0.1627], ["O", "1a", 0.4506, 0.8826, 0.6452], ["O", "1a", 0.4921, 0.0674, 0.1695], ["O", "1a", 0.7373, 0.6681, 0.1654], ["O", "1a", 0.7502, 0.5611, 0.6433]], "relaxed_in": "r²SCAN+U (U = 1 eV on Cr and 1.4 eV on Ti)", "starting_structure": "a calculated one from the Alexandria database"}, "ground_state": {"method": "r²SCAN+U", "program": "dft", "energy_above_hull_meV_per_atom": 68}, "notes_on_the_results": {"notes": ["By their coarse meshes of k-points, the list's energies can be several meV off.", "The magnetic order is undecided, since the lowest states are too close to rank with confidence. One of them has opposed spins and no net moment, and the values are for another. The pairs that O bridges at over 140° are Cr–O–Cr at 3.58 Å (141°) and 3.63 Å (141°).", "This is the lowest state found from 24 collinear starts. The list's distances and energies, per Cr, are from rougher runs with fewer k-points, on the structure relaxed from parallel spins. With the two compared states relaxed and with the full k-points, the best other state (spins opposed in none of the Cr1–Cr2 pairs at 3.58 Å, all at 3.63 Å, all at 3.66 Å and none of Cr1–Cr1 at 5.00 Å) lies 0.7 meV per Cr higher. The gap depends on the order: in r²SCAN+U and on the same k-points, another state, with opposed spins and no net moment, has a gap that is 0.34 eV wider. The list leaves out further states, from +1.9 up.", "The electrons with a U may settle in several states, and this is the lowest that a search found in this cell."]}}